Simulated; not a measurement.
{"formula": "NaRhO2", "space_group": "R-3m", "property": "Bader charges", "method": {"name": "r²SCAN, with Bader's analysis of the density", "program": "our DFT code", "known_error": "In our tests on over 100 crystals, our DFT code's and VASP's mean charges of an element differed by 0.01 e in the median, and by about 0.3 e at most, in perchlorates, where our DFT code's match a calculation with all the electrons."}, "notes": ["A Bader charge is not an oxidation state: in a salt it's usually smaller, and in an alloy it also counts how the atoms share the space.", "Our own script averages the atoms' charges, and gives any maximum of the density on a bond between two like atoms of a non-metal or metalloid to those atoms.", "The remaining notes are on the crystal's structure and ground state.", "In our tests on compounds of Rh, Ir, Pd, Pt or Au with oxygen or a halogen, the gap in r²SCAN was typically 30 to 50% narrower than HSE06's, which may itself be too wide."], "values": {"mean_charges_e": {"Na": 0.87, "Rh": 1.28, "O": -1.08}, "mean_basin_volumes_Å3": {"Na": 7.4, "Rh": 12.4, "O": 11.6}}, "structure": {"cell": {"a": 3.116, "c": 15.318}, "sites": [["Na", "3a", 0, 0, 0], ["Rh", "3b", 0, 0, 0.5], ["O", "6c", 0, 0, 0.2337]], "relaxed_in": "r²SCAN", "starting_structure": "a measured one from the Crystallography Open Database"}, "ground_state": {"method": "r²SCAN", "program": "our DFT code", "energy_above_hull_meV_per_atom": 0, "magnetic_order": "none"}, "run_times": {"this_property": ["Our DFT code, r²SCAN single point with Bader charges (4 atoms, 864 k-points): 4 s on 4 vCPUs (AMD EPYC)."]}}